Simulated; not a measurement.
{"formula": "Y6InSe3", "space_group": "P2_1/m", "property": "relaxed structure and formation energy", "method": {"name": "r²SCAN+rVV10", "program": "dft", "known_error": "On compounds with a large volume per atom in our tests, it missed measured formation enthalpies by 0.06 eV per atom and volumes by 1.7% on average. Its competing phases and elements may have used any of our builds. Put on one zero, their energies agreed within 0.13 meV per atom in nine of ten, but about one magnetic run in fifty ended in another state."}, "notes": ["A learned potential took the relaxation's first steps, and DFT finished it. No distortion of lower symmetry was looked for, except any that an order of spins or orbitals brings, so the crystal may be unstable against one.", "The hull is built from a list of measured and predicted phases of these elements, in the same method. Most of those were relaxed by a learned potential and then loosely by DFT, which in a few left the potential's cell as it was.", "In our tests the cohesive energies of 22 transition metals missed by 0.4 eV per atom on average, and a compound carries its elements' errors in proportion.", "The states at the Fermi level are averaged over about 0.1 eV.", "A label such as Y1 counts that element's sites, in the structure's order.", "The formation energy is relative to hcp Y (ferromagnetic in r²SCAN+rVV10, unlike the real metal; the moments lower that metal by about 40 meV per Y atom), fcc In and trigonal Se.", "Our list of phases has no other structure of this formula, so none was compared.", "r²SCAN+rVV10 can give a metal moments that are too large, or that the real one lacks, and can choose the wrong order."], "structure": {"cell": {"a": 11.841, "b": 3.948, "c": 12.053, "beta": 107.47}, "sites": [["Y", "2e", 0.0016, 0.25, 0.3582], ["Y", "2e", 0.1171, 0.25, 0.9261], ["Y", "2e", 0.3678, 0.25, 0.5289], ["Y", "2e", 0.5808, 0.25, 0.9056], ["Y", "2e", 0.7018, 0.25, 0.2505], ["Y", "2e", 0.7753, 0.25, 0.737], ["In", "2e", 0.4487, 0.25, 0.3039], ["Se", "2e", 0.0619, 0.25, 0.1452], ["Se", "2e", 0.352, 0.25, 0.9231], ["Se", "2e", 0.8317, 0.25, 0.507]], "relaxed_in": "r²SCAN+rVV10", "before_relaxation": {"source": "a calculated one from the Alexandria database", "space_group": "P2_1/m", "cell": {"a": 11.943, "b": 3.95, "c": 12.114, "beta": 107.59}, "sites": [["Y", "2e", 0.0016, 0.25, 0.3592], ["Y", "2e", 0.1194, 0.25, 0.9307], ["Y", "2e", 0.3673, 0.25, 0.5272], ["Y", "2e", 0.5804, 0.25, 0.9073], ["Y", "2e", 0.7017, 0.25, 0.2523], ["Y", "2e", 0.7762, 0.25, 0.7381], ["In", "2e", 0.4491, 0.25, 0.3038], ["Se", "2e", 0.06, 0.25, 0.1466], ["Se", "2e", 0.3517, 0.25, 0.9212], ["Se", "2e", 0.8317, 0.25, 0.5081]]}}, "values": {"formation_energy_eV_per_atom": -1.307, "energy_above_hull_meV_per_atom": 82, "cohesive_energy_eV_per_atom": 4.99, "band_gap_eV": 0.0, "states_at_fermi_level_per_eV_per_atom": 0.51, "unenhanced_sommerfeld_coefficient_mJ_per_K2_per_mol_of_atoms": 1.21, "density_g_per_cm3": 5.47, "volume_Å3_per_atom": 26.87, "magnetic_order": "antiferromagnetic", "kind_of_order_is_decided_in_this_method": true, "net_moment_μB_per_formula_unit": 0.0, "dimensions_of_bonding": 3, "is_polar": false, "nearest_neighbours_Å": {"Y–Se": 2.78, "Y–In": 3.14}, "neighbours": {"Y1": "4 Se (1 at 2.86, 2 at 2.92 and 1 at 3.07 Å) and 1 Y at 3.39 Å [YSe₄, with angles of 85, 97, 101 and 155°]", "Y2": "4 Se (1 at 2.79, 2 at 2.83 and 1 at 2.90 Å) [YSe₄, with angles of 86, 88, 121 and 131°]", "Y3": "2 Se at 3.01 Å, 3 In (1 at 3.14 and 2 at 3.17 Å) and 4 Y (2 at 3.60 and 2 at 3.71 Å)", "Y4": "3 Se (1 at 2.78 and 2 at 2.79 Å), 2 In at 3.14 Å and 1 Y at 3.50 Å", "Y5": "3 Se (2 at 2.81 and 1 at 3.01 Å), 1 In at 3.25 Å and 3 Y (1 at 3.39 and 2 at 3.60 Å)", "Y6": "3 Se (2 at 2.83 and 1 at 3.04 Å), 2 In at 3.22 Å and 5 Y (1 at 3.50, 2 at 3.71 and 2 at 3.74 Å)", "In": "8 Y at 3.14 to 3.25 Å", "Se1": "6 Y (4 at 2.83, 1 at 2.86 and 1 at 2.90 Å) [SeY₆ octahedron, angles 82 to 99°]", "Se2": "6 Y (1 at 2.78, 3 at 2.79 and 2 at 2.81 Å) [SeY₆ octahedron]", "Se3": "7 Y at 2.92 to 3.07 Å"}, "shortest_distances_of_other_pairs_Å": {"In–In": 3.95}, "lowest_mixture_of_other_formulas": [{"formula": "Y6InSe4", "space_group": "Cmcm", "share_of_atoms": 0.825, "formation_energy_eV_per_atom": -1.638, "structure_is_from": "Alexandria"}, {"formula": "Y", "share_of_atoms": 0.1}, {"formula": "Y2In", "space_group": "P6_3/mmc", "share_of_atoms": 0.075, "formation_energy_eV_per_atom": -0.504, "structure_is_from": "the Materials Project"}], "energy_above_that_mixture_meV_per_atom": 82}, "notes_on_the_results": {"notes": ["Through its 2 to 4 Se, each Y shares edges with 1 to 5 Y, and corners with 9 to 14 Y (Y–Se–Y 68 to 179°). That count leaves out In."]}, "run_times": {"relaxation_and_ground_state": ["The learned potential PET-MAD, first guess at the structure, which DFT may not use (20 atoms): 16 s on 4 vCPUs (Intel Xeon).", "r²SCAN+rVV10 single point, 18 runs: from 16 s (20 atoms, 60 k-points, light settings) to 13 min (80 atoms, 20 k-points, spin-polarised, light settings) on 16 vCPUs, summing to 37 min.", "r²SCAN+rVV10 relaxation, 2 runs (spin-polarised): 2.5 min (40 atoms, 42 k-points, 4 steps) and 4.0 min (20 atoms, 72 k-points, 6 steps) on 16 vCPUs (Intel Xeon).", "r²SCAN+rVV10 single point with band energies (40 atoms, 84 k-points, bands at 98 k-points, spin-polarised): 2.6 min on 16 vCPUs (AMD EPYC).", "Together these used 12 vCPU-hours."]}}